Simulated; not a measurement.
{"formula": "BaSrCa2Rh", "space_group": "P4/mmm", "property": "orbital make-up of the electronic states", "method": {"name": "r²SCAN, with Löwdin's projections of the states", "program": "our DFT code", "known_error": "In our tests on 61 crystals, our DFT code and VASP agreed within 0.05 eV on a centre and 1 point on a share nine times in ten, but another choice of orbitals often changes a share by 10 to 60% of itself, and typically moves a centre by 0.1 eV, or by 0.3 for an early metal's d and 0.7 for a metal's p."}, "notes": ["Our DFT code projects the states on free atoms' orbitals, made orthogonal by Löwdin's method, and our own script averages over energy, so counts and shares are approximate.", "A shell's centre is the mean energy of the middle 80% of its filled states, over all its element's atoms, and its marks are the means around their 10% and 90% points. Its count includes its share of the bonds, so a formally empty shell has one too.", "Energies are from the Fermi level, and states are counted down to −12 eV, or −17 for Ba 5p. A shell may have gaps between its marks, so its centre is a mean and needn't be a level. Weight in a distant band can pull a mark far out, and the centre too.", "Densities of states are of both spins, and are converged to about 5%, except beside narrow peaks and in dips. Those at the Fermi level are averaged over about 0.1 eV, so beside a steep edge they take in its tail.", "The rest of the states lies in shells that aren't named, such as most elements' outer s, or in no orbital, as between the atoms. Most metals' empty p shells aren't projected on, so their neighbours' counts and shares take in part of that weight.", "The empty d shells of Ba, Sr and Ca are projected on for the shares, and not for the counts.", "The d shells of Ba, Sr and Ca are wide enough to take in part of the neighbours' states, so their weight at the Fermi level can be too high.", "These states are calculated without spin–orbit coupling, which would split Ba 5p.", "The remaining notes are on the crystal's structure and ground state.", "r²SCAN can give a metal moments that are too large, or that the real one lacks, and can choose the wrong order."], "caution": "The crystal's structure or ground state is in some doubt; see the notes after the results.", "values": {"filled_shells": {"Ba 5p": {"electrons_per_atom": 6.0, "centre_eV": -14.8, "lower_mark_eV": -14.9, "upper_mark_eV": -14.7}, "Rh 4d": {"electrons_per_atom": 9.1, "centre_eV": -1.71, "lower_mark_eV": -1.9, "upper_mark_eV": -1.3}}, "states_at_the_fermi_level_per_eV_per_atom": 0.56, "mean_states_per_eV_per_atom_in_ranges_from_the_fermi_level": {"−1.5 to 0 eV": 0.8, "−0.3 to 0 eV": 0.62, "0 to 0.3 eV": 0.63, "0 to 1.5 eV": 1.01}, "shares_at_the_fermi_level_percent": {"Ba 5d": 26, "Ca 3d": 20, "Sr 4d": 18, "Rh 4d": 4, "the rest": 32}, "states_at_the_fermi_level_per_eV_per_atom_of_its_element": {"Ba 5d": 0.72, "Sr 4d": 0.5, "Ca 3d": 0.28, "Rh 4d": 0.12}}, "structure": {"cell": {"a": 5.737, "c": 5.958}, "sites": [["Ba", "1a", 0, 0, 0], ["Sr", "1c", 0.5, 0.5, 0], ["Ca", "2e", 0, 0.5, 0.5], ["Rh", "1d", 0.5, 0.5, 0.5]], "relaxed_in": "r²SCAN", "starting_structure": "a calculated one from the Alexandria database"}, "ground_state": {"method": "r²SCAN", "program": "our DFT code", "energy_above_hull_meV_per_atom": 51, "magnetic_order": "ferromagnetic", "kind_of_order_is_decided_in_this_method": false}, "notes_on_the_results": {"notes": ["Within 1.5 eV of the Fermi level the density of states, per eV and atom and averaged over about 0.1 eV, is highest (1.51) at +1.30 eV. Within 1.5 eV of the Fermi level it is lowest (0.54) at −0.05 eV.", "The remaining notes are on the crystal's structure and ground state.", "The magnetic order is undecided, since the lowest states are too close to rank with confidence."]}, "run_times": {"this_property": ["Our DFT code, r²SCAN single point with density of states, 8 runs (5 atoms, 1,584-point k-mesh for the density of states, spin-polarised): from 30 s (6×6×6 k-mesh) to 69 s (900 k-points) on 16 vCPUs (AMD EPYC), summing to 6.5 min.", "Of these, the runs added for the analysis of the shells (methods run: r²SCAN) used 49 vCPU-minutes.", "Of these, the runs added for the analysis of the Fermi level (methods run: r²SCAN) used 55 vCPU-minutes.", "A calculation may also rest on runs that weren't added for it."]}}